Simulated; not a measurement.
{"material": "amorphous In₀.₈Mg₀.₂O₁.₄ on monolayer WSe₂", "family": "amorphous insulators on monolayer channels", "design": {"channel": "WSe2", "host": "In", "guest": "Mg", "share": 0.2, "nitrogen": 0}, "what": "one periodic stack of amorphous In₀.₈Mg₀.₂O₁.₄ and monolayer WSe₂, with two interfaces", "formula": "In48Mg12W12H8O88Se24", "method": "A stack is periodic, with one perfect trigonal prismatic sheet of 12 formula units between the two faces of a film of the insulator. The film was melted and quenched alone by the learned potential PET-MAD, with every mass set to 25 u, and four hydrogens on each face, which extra anions balance (two H₂O in an oxide). Restraints kept it within 21 Å, the anions apart, and each hydrogen on an anion near its face. That potential, with D3's dispersion, laid the sheet on the film and set the stack's height. Then r²SCAN+rVV10 relaxed its atoms for up to about eight steps at Γ, and r²SCAN at one other k-point lined up the sheet and the film's middle by the potentials at their atoms. The insulator's edges are medians over 6 cells of the glass alone, which PET-MAD quenched and r²SCAN relaxed. They are from PBE0 with 1/ε∞ of exact exchange, in one snapshot of PET-MAD's zero-point and 300 K vibrations. The sheet is cut from the 2H crystal, as r²SCAN+rVV10 relaxes that. Its edges are the free sheet's in HSE06, each moved as spin–orbit coupling moves r²SCAN's. The code is our DFT code, but for the crystal, the spin–orbit shifts and the glass's ε∞, which are VASP's.", "check_against_measurements": {"summary": "This method failed its check, against 20 barriers for holes by photoemission on MoS₂ and WS₂ of one or more layers. A change of insulator was 1.31 eV off (root mean square), where 0.5 was allowed and predicting no change gives 1.28. The values were 1.0 eV off, and the worst, one each of TiO₂ and ZnO, 2.5 eV. Three changes of channel on silica were 0.95 eV off, against 0.57. Six conduction edges by internal photoemission were from 0.4 eV too low to 1.4 eV too high. These figures are from before hydrogen was tethered to the anions in the melt. The channel's gap, which the barrier for electrons subtracts, is unchecked, as are the density, the permittivity and the bonds.", "properties": {}}, "caveats": ["The barriers rest on the dipoles of the film's faces, which the potential and the assumed amount of hydrogen set, and the standard errors leave that out. The potential feels no long-range field, and nothing keeps a film unpolarised. So a stack's barriers are for the film's middle, between faces whose own can differ by 2 eV. An insulator that is grown on a sheet may meet it quite differently, and its screening of the sheet's gap isn't included.", "A stack has a gap if r²SCAN gives it over 0.3 eV at its one k-point. The others are averaged in, and the mean is unsound if they are the majority.", "By our own rule, a cell is partly crystallised if its cations' strongest Bragg peak is over half a perfect crystal's. Glassy ones have 0.15 to 0.4 of it, and some lie between.", "The hybrid's gaps of these glasses can miss those of real films by about 2 eV either way. Silica's is 9.9 eV against a measured 8.9 (Afanas'ev and Stesmans, 2000).", "The quick quench leaves defects in some films, such as molecules of water, or silicon with under four anions."], "this_stack": {"electron_barrier_ev": -1.333, "hole_barrier_ev": 2.401, "r2scan_gap_at_one_k_point_ev": 1.054}, "mean_of_all_stacks": {"electron_barrier_ev": -1.091, "hole_barrier_ev": 2.159, "percent_with_a_gap": 100.0}, "partly_crystallised": false, "strongest_bragg_peak_of_the_cations": 0.284, "closest_pair_across_without_hydrogen": {"atoms": "Se–O", "angstrom": 2.93}, "hydrogens_on_no_anion": 0, "oxygens_with_two_or_more_hydrogens": 0, "quench_ps": 15.0, "structure_from_learned_potential": {"lattice_angstrom": [[11.424, 0.0, 0.0], [-5.712, 9.894, 0.0], [0.0, 0.0, 26.04]], "sites_fractional": [["W", 0.174, 0.653, 0.0592], ["Se", 0.8387, 0.3194, 0.9954], ["Se", 0.8396, 0.3186, 0.1234], ["W", 0.3397, 0.9874, 0.059], ["Se", 0.0045, 0.6518, 0.9975], ["Se", 0.0062, 0.6537, 0.1228], ["W", 0.1736, 0.1531, 0.0587], ["Se", 0.8378, 0.8196, 0.9955], ["Se", 0.8381, 0.8187, 0.1226], ["W", 0.3399, 0.486, 0.0585], ["Se", 0.006, 0.153, 0.9951], ["Se", 0.0056, 0.1527, 0.1216], ["W", 0.5072, 0.8191, 0.0589], ["Se", 0.173, 0.4862, 0.9949], ["Se", 0.1732, 0.4866, 0.1225], ["W", 0.5064, 0.3196, 0.0597], ["Se", 0.1727, 0.9859, 0.9947], ["Se", 0.1724, 0.9869, 0.1228], ["W", 0.6714, 0.652, 0.0591], ["Se", 0.3415, 0.319, 0.9956], ["Se", 0.3385, 0.3197, 0.123], ["W", 0.8378, 0.9852, 0.059], ["Se", 0.5063, 0.6524, 0.9944], ["Se", 0.5052, 0.6518, 0.1226], ["W", 0.6729, 0.1526, 0.0592], ["Se", 0.3412, 0.8208, 0.9957], ["Se", 0.3408, 0.8203, 0.1225], ["W", 0.8371, 0.4842, 0.0599], ["Se", 0.5068, 0.1537, 0.9953], ["Se", 0.5066, 0.1529, 0.1231], ["W", 0.0054, 0.8209, 0.059], ["Se", 0.6721, 0.4853, 0.9954], ["Se", 0.6719, 0.4865, 0.1239], ["W", 0.0059, 0.3203, 0.0588], ["Se", 0.6727, 0.9865, 0.9949], ["Se", 0.6725, 0.9855, 0.1231], ["O", 0.1649, 0.7485, 0.4695], ["O", 0.2599, 0.1763, 0.691], ["O", 0.8063, 0.1384, 0.4217], ["In", 0.824, 0.6729, 0.6328], ["In", 0.5057, 0.8237, 0.4819], ["O", 0.5768, 0.7086, 0.3435], ["O", 0.4485, 0.2293, 0.5909], ["O", 0.9793, 0.6599, 0.593], ["In", 0.9478, 0.983, 0.596], ["O", 0.4883, 0.2572, 0.8672], ["O", 0.9913, 0.5892, 0.81], ["In", 0.75, 0.1169, 0.5639], ["In", 0.7818, 0.7923, 0.8533], ["In", 0.1832, 0.6093, 0.8215], ["O", 0.3996, 0.9282, 0.8406], ["O", 0.8185, 0.3476, 0.6679], ["O", 0.0327, 0.0872, 0.4225], ["In", 0.7611, 0.4269, 0.7284], ["O", 0.9058, 0.6219, 0.6992], ["In", 0.2346, 0.8774, 0.2924], ["In", 0.135, 0.2866, 0.5435], ["O", 0.1193, 0.9197, 0.4211], ["O", 0.1385, 0.153, 0.5999], ["In", 0.7604, 0.4101, 0.3694], ["In", 0.3918, 0.2616, 0.3396], ["O", 0.5639, 0.002, 0.7627], ["In", 0.0649, 0.7971, 0.5286], ["O", 0.5473, 0.0488, 0.5993], ["O", 0.7005, 0.9082, 0.8294], ["O", 0.6248, 0.5899, 0.8645], ["In", 0.7923, 0.4637, 0.5186], ["Mg", 0.1588, 0.0646, 0.4731], ["In", 0.6042, 0.1213, 0.4317], ["In", 0.4386, 0.0823, 0.5362], ["O", 0.2874, 0.4923, 0.5322], ["O", 0.8083, 0.449, 0.8901], ["O", 0.1101, 0.0987, 0.8089], ["In", 0.0735, 0.5284, 0.3354], ["In", 0.9578, 0.6447, 0.8862], ["O", 0.4104, 0.0922, 0.4586], ["O", 0.2992, 0.734, 0.7573], ["In", 0.7765, 0.0301, 0.7538], ["In", 0.6613, 0.6387, 0.3957], ["O", 0.178, 0.6246, 0.6396], ["O", 0.1693, 0.4222, 0.7241], ["O", 0.609, 0.4536, 0.3509], ["O", 0.9963, 0.4818, 0.5211], ["In", 0.5069, 0.4348, 0.6191], ["O", 0.8671, 0.7247, 0.3756], ["O", 0.1837, 0.7056, 0.242], ["O", 0.9364, 0.8067, 0.8955], ["O", 0.8868, 0.2049, 0.7909], ["O", 0.1181, 0.3114, 0.232], ["O", 0.7076, 0.149, 0.8777], ["O", 0.7265, 0.333, 0.4536], ["In", 0.9789, 0.462, 0.6124], ["In", 0.1239, 0.2743, 0.3894], ["O", 0.0871, 0.4052, 0.8438], ["In", 0.1123, 0.7642, 0.663], ["O", 0.3785, 0.6435, 0.4393], ["O", 0.766, 0.7891, 0.585], ["O", 0.2646, 0.5587, 0.3156], ["Mg", 0.3481, 0.6965, 0.259], ["O", 0.681, 0.5197, 0.5691], ["O", 0.002, 0.2966, 0.3307], ["In", 0.2942, 0.9103, 0.4124], ["O", 0.764, 0.3071, 0.568], ["O", 0.6647, 0.2021, 0.3544], ["O", 0.3677, 0.066, 0.3441], ["O", 0.3357, 0.3757, 0.3859], ["O", 0.3447, 0.4573, 0.639], ["O", 0.2368, 0.962, 0.5591], ["O", 0.6058, 0.0324, 0.5035], ["In", 0.2959, 0.1938, 0.8435], ["Mg", 0.0071, 0.6999, 0.4188], ["O", 0.9965, 0.1265, 0.7161], ["O", 0.0553, 0.883, 0.2894], ["O", 0.3954, 0.1261, 0.7754], ["O", 0.8806, 0.6608, 0.4859], ["In", 0.495, 0.8174, 0.8074], ["O", 0.1701, 0.7207, 0.8886], ["O", 0.1614, 0.1748, 0.3226], ["O", 0.8536, 0.7787, 0.7808], ["O", 0.1372, 0.8623, 0.7415], ["O", 0.3272, 0.3531, 0.7893], ["O", 0.2874, 0.3531, 0.8897], ["In", 0.9919, 0.1364, 0.2738], ["O", 0.5825, 0.5442, 0.4649], ["In", 0.0831, 0.0097, 0.7316], ["O", 0.0097, 0.8849, 0.6515], ["O", 0.4806, 0.6426, 0.7656], ["Mg", 0.8091, 0.1391, 0.3465], ["O", 0.8746, 0.9801, 0.2225], ["O", 0.8677, 0.992, 0.331], ["In", 0.0211, 0.9573, 0.3607], ["In", 0.3353, 0.6082, 0.7045], ["In", 0.5529, 0.5671, 0.2796], ["O", 0.6931, 0.8246, 0.4674], ["In", 0.5528, 0.1349, 0.8265], ["In", 0.369, 0.4513, 0.4627], ["O", 0.3114, 0.9349, 0.6608], ["O", 0.3906, 0.0409, 0.2439], ["O", 0.789, 0.0138, 0.6165], ["In", 0.1485, 0.2824, 0.6652], ["In", 0.0939, 0.2744, 0.7836], ["Mg", 0.6542, 0.8209, 0.6415], ["O", 0.3696, 0.7598, 0.5442], ["In", 0.6996, 0.8639, 0.2766], ["O", 0.1256, 0.4047, 0.4444], ["O", 0.4561, 0.7437, 0.6447], ["O", 0.9887, 0.9453, 0.517], ["O", 0.7501, 0.7004, 0.2605], ["O", 0.4041, 0.8448, 0.3078], ["O", 0.6361, 0.6206, 0.6628], ["O", 0.8921, 0.5049, 0.3022], ["In", 0.8979, 0.6852, 0.2972], ["O", 0.3684, 0.6576, 0.8576], ["Mg", 0.6523, 0.4327, 0.8453], ["In", 0.3526, 0.9414, 0.7416], ["O", 0.4007, 0.3765, 0.2744], ["O", 0.4769, 0.9052, 0.4103], ["Mg", 0.326, 0.5992, 0.5958], ["In", 0.669, 0.6753, 0.7413], ["O", 0.9257, 0.1802, 0.5159], ["In", 0.724, 0.6912, 0.5161], ["O", 0.5751, 0.3484, 0.6792], ["In", 0.8627, 0.0144, 0.4667], ["O", 0.0543, 0.3346, 0.6071], ["In", 0.432, 0.3031, 0.7371], ["In", 0.9218, 0.3336, 0.4594], ["In", 0.2036, 0.596, 0.4905], ["In", 0.4294, 0.5203, 0.8394], ["O", 0.6229, 0.4787, 0.7675], ["O", 0.2535, 0.2531, 0.4912], ["O", 0.5181, 0.7107, 0.2412], ["O", 0.7164, 0.8651, 0.7111], ["Mg", 0.2638, 0.0828, 0.6236], ["Mg", 0.9726, 0.7124, 0.7662], ["Mg", 0.4137, 0.7242, 0.3659], ["Mg", 0.398, 0.8628, 0.6135], ["In", 0.6269, 0.2401, 0.6308], ["O", 0.7052, 0.0506, 0.2818], ["In", 0.8737, 0.3368, 0.844], ["O", 0.7145, 0.3216, 0.7967], ["O", 0.1525, 0.7416, 0.3585], ["O", 0.9541, 0.4978, 0.4032], ["Mg", 0.2392, 0.3839, 0.2919], ["In", 0.5318, 0.0529, 0.3012], ["H", 0.1291, 0.6877, 0.2117], ["H", 0.9145, 0.9231, 0.2194], ["H", 0.4042, 0.0176, 0.2096], ["H", 0.1547, 0.2924, 0.2018], ["H", 0.7218, 0.0744, 0.8684], ["H", 0.2138, 0.7029, 0.9167], ["H", 0.3306, 0.8849, 0.8667], ["H", 0.2052, 0.3577, 0.8842]]}, "structure_after_r2scan": {"lattice_angstrom": [[11.424, 0.0, 0.0], [-5.712, 9.894, 0.0], [0.0, 0.0, 26.04]], "sites_fractional": [["W", 0.166, 0.5935, 0.0588], ["Se", 0.8312, 0.2604, 0.9938], ["Se", 0.8315, 0.2584, 0.1226], ["W", 0.3308, 0.9263, 0.0586], ["Se", 0.9961, 0.5917, 0.996], ["Se", 0.9974, 0.5927, 0.1225], ["W", 0.1652, 0.0926, 0.0577], ["Se", 0.8283, 0.7568, 0.9953], ["Se", 0.8304, 0.7591, 0.1226], ["W", 0.331, 0.4263, 0.0581], ["Se", 0.998, 0.0931, 0.9935], ["Se", 0.999, 0.0941, 0.1209], ["W", 0.5003, 0.7594, 0.0586], ["Se", 0.1655, 0.4279, 0.9938], ["Se", 0.165, 0.427, 0.1224], ["W", 0.498, 0.2596, 0.0588], ["Se", 0.1644, 0.9256, 0.9938], ["Se", 0.1645, 0.9273, 0.1229], ["W", 0.6627, 0.5902, 0.0593], ["Se", 0.3325, 0.2597, 0.9942], ["Se", 0.3302, 0.2592, 0.1224], ["W", 0.831, 0.9262, 0.0582], ["Se", 0.4984, 0.5918, 0.994], ["Se", 0.4968, 0.5916, 0.1231], ["W", 0.6656, 0.0923, 0.0579], ["Se", 0.3338, 0.7604, 0.9952], ["Se", 0.3339, 0.7602, 0.1226], ["W", 0.8284, 0.4242, 0.0589], ["Se", 0.4978, 0.093, 0.9941], ["Se", 0.4993, 0.0925, 0.122], ["W", 0.998, 0.761, 0.0588], ["Se", 0.663, 0.4249, 0.9943], ["Se", 0.6635, 0.4246, 0.1237], ["W", 0.9986, 0.2612, 0.0578], ["Se", 0.6651, 0.9258, 0.9935], ["Se", 0.6657, 0.9264, 0.1227], ["O", 0.1926, 0.7524, 0.4609], ["O", 0.2455, 0.1906, 0.6952], ["O", 0.8357, 0.1853, 0.4142], ["In", 0.8154, 0.6765, 0.6343], ["In", 0.52, 0.8322, 0.4784], ["O", 0.5853, 0.7238, 0.3433], ["O", 0.42, 0.2502, 0.5948], ["O", 0.9794, 0.6739, 0.5975], ["In", 0.9305, 0.9936, 0.6024], ["O", 0.4874, 0.2778, 0.8658], ["O", 0.9899, 0.604, 0.8111], ["In", 0.7484, 0.1425, 0.5625], ["In", 0.7941, 0.8239, 0.8514], ["In", 0.1821, 0.6249, 0.8225], ["O", 0.4051, 0.9466, 0.8432], ["O", 0.8065, 0.3606, 0.66], ["O", 0.0334, 0.1, 0.4295], ["In", 0.7494, 0.4312, 0.7251], ["O", 0.8972, 0.6296, 0.7004], ["In", 0.2415, 0.8946, 0.2922], ["In", 0.1379, 0.2987, 0.5434], ["O", 0.1214, 0.9254, 0.4282], ["O", 0.1239, 0.1604, 0.6016], ["In", 0.767, 0.4251, 0.3693], ["In", 0.3903, 0.2685, 0.3438], ["O", 0.56, 0.0194, 0.7605], ["In", 0.0922, 0.7527, 0.5296], ["O", 0.5403, 0.0931, 0.5804], ["O", 0.7008, 0.9266, 0.8263], ["O", 0.6351, 0.6192, 0.8588], ["In", 0.7362, 0.4736, 0.5104], ["Mg", 0.122, 0.043, 0.4858], ["In", 0.6256, 0.1341, 0.4293], ["In", 0.3908, 0.1363, 0.5295], ["O", 0.3168, 0.4977, 0.5368], ["O", 0.8069, 0.4688, 0.8897], ["O", 0.1043, 0.1155, 0.8104], ["In", 0.0827, 0.5469, 0.3352], ["In", 0.9588, 0.6639, 0.887], ["O", 0.4414, 0.1099, 0.4577], ["O", 0.2968, 0.7546, 0.7577], ["In", 0.7715, 0.05, 0.752], ["In", 0.6663, 0.6579, 0.3993], ["O", 0.1732, 0.6368, 0.6422], ["O", 0.1585, 0.4391, 0.7276], ["O", 0.6134, 0.4715, 0.3557], ["O", 0.0504, 0.5382, 0.5263], ["In", 0.4932, 0.4561, 0.6255], ["O", 0.875, 0.7389, 0.3781], ["O", 0.1862, 0.7214, 0.2421], ["O", 0.9476, 0.8335, 0.8925], ["O", 0.883, 0.2238, 0.7906], ["O", 0.1181, 0.2623, 0.232], ["O", 0.7054, 0.1677, 0.877], ["O", 0.7298, 0.3495, 0.451], ["In", 0.9771, 0.4778, 0.6091], ["In", 0.1293, 0.2854, 0.3938], ["O", 0.0846, 0.4215, 0.8464], ["In", 0.1105, 0.7779, 0.6639], ["O", 0.4077, 0.6447, 0.4386], ["O", 0.7556, 0.787, 0.5863], ["O", 0.2738, 0.5759, 0.314], ["Mg", 0.3536, 0.7123, 0.2568], ["O", 0.6711, 0.4965, 0.5838], ["O", 0.038, 0.3329, 0.3321], ["In", 0.3058, 0.9325, 0.4134], ["O", 0.7858, 0.3447, 0.5558], ["O", 0.6693, 0.2193, 0.3522], ["O", 0.3712, 0.0736, 0.3467], ["O", 0.341, 0.371, 0.3978], ["O", 0.3355, 0.4802, 0.6469], ["O", 0.1989, 0.9645, 0.5433], ["O", 0.6641, 0.0323, 0.4938], ["In", 0.2922, 0.212, 0.8447], ["Mg", 0.0207, 0.7132, 0.4183], ["O", 0.9838, 0.1377, 0.7156], ["O", 0.0601, 0.904, 0.2888], ["O", 0.39, 0.1389, 0.7756], ["O", 0.8985, 0.6721, 0.4891], ["In", 0.4928, 0.8353, 0.8067], ["O", 0.169, 0.7363, 0.8897], ["O", 0.1676, 0.1682, 0.3318], ["O", 0.8687, 0.8134, 0.777], ["O", 0.1363, 0.8765, 0.7393], ["O", 0.3238, 0.3709, 0.7909], ["O", 0.2965, 0.3747, 0.8923], ["In", 0.0321, 0.0728, 0.2667], ["O", 0.6148, 0.5537, 0.4744], ["In", 0.0575, 0.0103, 0.7356], ["O", 0.0022, 0.8987, 0.6543], ["O", 0.4776, 0.661, 0.7648], ["Mg", 0.8432, 0.1675, 0.337], ["O", 0.865, 0.9557, 0.2192], ["O", 0.8851, 0.0063, 0.3273], ["In", 0.0194, 0.9653, 0.3706], ["In", 0.3264, 0.6258, 0.7051], ["In", 0.5489, 0.5745, 0.2828], ["O", 0.7066, 0.83, 0.4526], ["In", 0.5492, 0.1521, 0.8263], ["In", 0.3953, 0.4469, 0.4711], ["O", 0.3088, 0.955, 0.6545], ["O", 0.3953, 0.0645, 0.2466], ["O", 0.7639, 0.0189, 0.6137], ["In", 0.1388, 0.2978, 0.6684], ["In", 0.0898, 0.2912, 0.7862], ["Mg", 0.6423, 0.8261, 0.6424], ["O", 0.3797, 0.7726, 0.5411], ["In", 0.7016, 0.874, 0.2769], ["O", 0.1334, 0.402, 0.456], ["O", 0.45, 0.7686, 0.6439], ["O", 0.9417, 0.9676, 0.5195], ["O", 0.7482, 0.7017, 0.2627], ["O", 0.4094, 0.8592, 0.3065], ["O", 0.6301, 0.6372, 0.6655], ["O", 0.8982, 0.5199, 0.3038], ["In", 0.9026, 0.7004, 0.2991], ["O", 0.3682, 0.6747, 0.8574], ["Mg", 0.6535, 0.4532, 0.8435], ["In", 0.352, 0.9609, 0.738], ["O", 0.3894, 0.3863, 0.282], ["O", 0.4841, 0.9142, 0.4096], ["Mg", 0.3195, 0.6154, 0.5972], ["In", 0.6692, 0.6953, 0.7437], ["O", 0.9313, 0.2174, 0.5174], ["In", 0.7855, 0.7635, 0.5109], ["O", 0.5618, 0.3523, 0.6797], ["In", 0.8518, 0.0487, 0.4651], ["O", 0.0645, 0.3595, 0.6068], ["In", 0.4244, 0.3164, 0.7385], ["In", 0.9342, 0.373, 0.467], ["In", 0.2374, 0.6032, 0.4865], ["In", 0.4328, 0.5405, 0.8395], ["O", 0.6211, 0.4963, 0.7661], ["O", 0.271, 0.2382, 0.5006], ["O", 0.5212, 0.7191, 0.2408], ["O", 0.7155, 0.8822, 0.7104], ["Mg", 0.2476, 0.0956, 0.6309], ["Mg", 0.9718, 0.7239, 0.7657], ["Mg", 0.424, 0.7378, 0.3634], ["Mg", 0.4183, 0.903, 0.6069], ["In", 0.6269, 0.2881, 0.6159], ["O", 0.7084, 0.0593, 0.2823], ["In", 0.8715, 0.3561, 0.8437], ["O", 0.7113, 0.3378, 0.7954], ["O", 0.1494, 0.7588, 0.3551], ["O", 0.9655, 0.5141, 0.405], ["Mg", 0.2145, 0.3837, 0.2909], ["In", 0.5399, 0.0675, 0.3011], ["H", 0.1327, 0.702, 0.2114], ["H", 0.8594, 0.871, 0.2094], ["H", 0.4105, 0.0531, 0.2109], ["H", 0.1754, 0.2691, 0.2036], ["H", 0.7209, 0.0938, 0.8675], ["H", 0.2113, 0.7144, 0.9173], ["H", 0.3387, 0.9037, 0.8702], ["H", 0.2148, 0.3814, 0.8892]]}, "definitions": "The barrier for holes is the channel's valence edge less the insulator's, and that for electrons is the insulator's conduction edge less the channel's. By our own rule, the glass's valence edge passes over one filled level for every 20 anions, which in oxides usually puts it 0.2 to 0.7 eV under the highest, and with nitrogen can put it further. Its conduction edge passes over up to as many empty levels that are spread over fewer than ten atoms.", "run_times": ["r²SCAN and HSE06 on the channel in our DFT code, 2 runs (3 to 12 atoms): 24 to 45 s each on 16 vCPUs (AMD EPYC, Intel Xeon).", "melt, quench and vibrations of the glass with PET-MAD, 6 runs (120 atoms): 2,416 to 3,695 s each on 4 vCPUs (AMD EPYC).", "r²SCAN relaxation of the glass in our DFT code, 6 runs (120 atoms): 203 to 522 s each on 16 vCPUs (AMD EPYC).", "levels of the glass in our DFT code, once with HSE06 and twice with dielectric-dependent PBE0, 6 runs (120 atoms): 329 to 524 s each on 16 vCPUs (AMD EPYC).", "melt and quench of the film with PET-MAD, 16 runs (156 atoms): 2,394 to 3,899 s each on 4 vCPUs (AMD EPYC).", "relaxation of the sheet on the film with PET-MAD and D3, 16 runs (192 atoms): 492 to 819 s each on 4 vCPUs (AMD EPYC).", "r²SCAN+rVV10 relaxation of the stack in our DFT code, 16 runs (192 atoms): 117 to 301 s each on 16 vCPUs (AMD EPYC, Intel Xeon)."]}